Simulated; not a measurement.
{"formula": "LaIr3B2", "space_group": "P6/mmm", "property": "electron–phonon coupling and superconductivity", "method": {"name": "Harmonic phonons and their coupling to the electrons by linear response in PBEsol, with spin–orbit coupling, and then the isotropic Eliashberg equations, with an assumed μ* of 0.13, the conventional value (arXiv:cond-mat/9604124), which we take at the phonons' root mean square energy", "program": "dft", "known_error": "In our tests on 11 heavy superconductors it gave 0.4 to 3.4 times the measured transition temperatures, and typically 0.8 times."}, "notes": ["The mesh of phonons stands for a supercell 11 Å wide. The electrons' smearing of 0.4 eV, with which the phonons were calculated, can hide a weak charge-density wave. For the sums over the Fermi surface, the phonons and their coupling were interpolated onto a much denser mesh.", "Our own script gets the gap at 0 K, which is Δ and not 2Δ, from the isotropic transition by Mitrović's fit, the coherence length from that gap, and the penetration depth from λ and the plasma energy, as means over directions for a crystal without defects.", "It's in PBEsol since we don't run r²SCAN's linear response with spin–orbit coupling."], "caution": "Some of these results are doubtful; see the notes after them.", "values": {"electron_phonon_coupling_lambda": 0.69, "lambda_by_the_element_that_moves": {"La": 0.08, "Ir": 0.5, "B": 0.1}, "three_lowest_branches_share_of_lambda_percent": 62, "most_strongly_coupled_share_of_the_zone_that_gives_half_of_lambda_percent": 26, "superconducting_temperature_K": 2.8, "superconducting_temperature_at_other_mu_star_K": {"0.10": 3.8, "0.16": 2.0}, "superconducting_temperature_anisotropic_K": 3.7, "superconducting_temperature_by_mcmillans_formula_K": 3.3, "superconducting_temperature_by_allen_and_dynes_formula_K": 3.4, "superconducting_gap_meV": 0.43, "gap_spread_percent": 85, "london_penetration_depth_nm": 65, "coherence_length_nm": 140, "sommerfeld_coefficient_with_phonon_enhancement_mJ_per_K2_per_mol_of_formula_units": 8.8, "states_of_both_spins_at_fermi_level_per_eV_per_atom": 0.37, "plasma_energy_eV": 4.0, "root_mean_square_fermi_speed_1e6_m_per_s": 0.47, "coupling_weighted_logarithmic_mean_phonon_energy_meV": 11, "coupling_weighted_root_mean_square_phonon_energy_meV": 23, "lambda_times_mean_square_phonon_energy_meV2": 360, "phonon_energy_below_which_half_of_lambda_lies_meV": 8.9, "highest_phonon_energy_meV": 86}, "measured": ["The measured superconducting critical temperature is 1.65 K (quoted by Buzea and Yamashita, arXiv:cond-mat/0108265, 2001).", "Measured: superconducting temperature 1.65 K (CaCu5 type (hP6))."], "structure": {"cell": {"a": 5.567, "c": 3.104}, "sites": [["La", "1a", 0, 0, 0], ["Ir", "3g", 0.5, 0, 0.5], ["B", "2c", "1/3", "2/3", 0]], "relaxed_in": "r²SCAN", "starting_structure": "a measured one from the Crystallography Open Database"}, "ground_state": {"method": "r²SCAN", "program": "dft", "energy_above_hull_meV_per_atom": 41, "magnetic_order": "none"}, "notes_on_the_results": {"notes": ["The values aren't for the structure given, but for the one to which it relaxes again in PBEsol without spin–orbit coupling, where its volume is 1.7% smaller.", "The anisotropic transition temperature is from equations that let the gap vary over the Fermi surface, and follow the density of states away from the Fermi level. At a quarter of that temperature, the middle 90% of the states at the Fermi level have gaps of 0.36 to 0.78 meV, a spread of 85% of their mean.", "With an eighth of the points on the mesh for the Fermi surface, λ comes out 2% higher, and the transition 0.1 K higher. The full mesh's density of states is within 3% of the converged one. The phonons' own mesh wasn't refined."]}, "run_times": {"this_property": ["PBEsol single point, 2 runs (6 atoms): 5 s (128 k-points) and 7 s (1,296 k-points) on 4 vCPUs (Intel Xeon).", "PBEsol relaxation (6 atoms, 588 k-points, 6 steps): 15 s on 4 vCPUs (Intel Xeon).", "PBEsol+SOC DFPT electron–phonon coupling with its ground state, Boltzmann resistivity and Eliashberg equations (6 atoms, 432 k-points, 16-point q-mesh, 8,192-point fine k- and q-mesh): 14 min on 60 vCPUs (Intel Xeon).", "Together these used 14 vCPU-hours."]}}